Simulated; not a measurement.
{"formula": "Ti2AgN", "space_group": "R-3m", "property": "plasma frequency and Fermi velocity", "method": {"name": "r²SCAN", "program": "The DFT code and BoltzTraP2 26.3.1", "known_error": "In our tests on 28 metals, its plasma frequencies missed the measured ones by 13% in the median and were mostly too high, most of all in the magnets Fe and FeSn, at 1.7 and 2.6 times the measured."}, "notes": ["BoltzTraP2 interpolated the bands from 1008 irreducible k-points. The sums over the Fermi surface are at 300 K, without spin–orbit coupling. The plasma frequency is Drude's, unscreened. All electrons are taken to have one mean free path λ, which isn't calculated. Correlations that make electrons heavier are left out."], "values": {"plasma_frequency_eV": 2.62, "rms_fermi_velocity_1e5_m_per_s": 3.89, "resistivity_times_mean_free_path_1e-16_ohm_m2": 29.8, "lowest_plasma_frequency_eV": 2.0, "highest_plasma_frequency_eV": 2.88, "resistivity_times_mean_free_path_along_best_axis_1e-16_ohm_m2": 23.8, "resistivity_times_mean_free_path_along_worst_axis_1e-16_ohm_m2": 60.9}, "structure": {"cell": {"a": 3.01, "c": 20.764}, "sites": [["Ti", "6c", 0, 0, 0.2209], ["Ag", "3a", 0, 0, 0], ["N", "3b", 0, 0, 0.5]], "relaxed_in": "r²SCAN", "starting_structure": "a calculated one from the Alexandria database"}, "ground_state": {"method": "r²SCAN", "program": "dft", "energy_above_hull_meV_per_atom": 77, "magnetic_order": "none"}, "notes_on_the_results": {"notes": ["The plasma frequency is 2.88 eV in the ab plane and 2.00 along c, with a root mean square of 2.62. On their own k-mesh, these sums have 0.24 states per eV and atom at the Fermi level.", "The resistivity times λ is 23.8 × 10⁻¹⁶ Ω m² in the ab plane and 60.9 along c, with a harmonic mean of 29.8."]}, "run_times": {"this_property": ["r²SCAN single point with band energies, 4 runs (4 atoms, 1,024 k-points): from 9 s (bands at 144 k-points) to 16 s (bands at 320 k-points) on 4 vCPUs (Intel Xeon), summing to 52 s.", "r²SCAN single point with band energies (4 atoms, 1,024 k-points, bands at 1,008 k-points): 5 s on 16 vCPUs (Intel Xeon).", "BoltzTraP2, band interpolation and Boltzmann transport, 3 runs (4 atoms, 4 bands): from 4 s (144 irreducible k-points) to 9 s (1,008 irreducible k-points) on 4 vCPUs (AMD EPYC), summing to 20 s.", "Together these used 6.1 vCPU-minutes."]}}